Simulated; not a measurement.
{"series": "A radical breaks one of a surface atom's bonds (the etchant: Br; the surface: Si(100)-(2×1), with one Cl on each dimer atom; the site: 1; the atom's end groups at first: Cl; the atom that the radical attacks: the reacting one; the kind of bond: one to the solid; the earlier steps' gas: Cl₂)", "what_changes": "the number of earlier steps on that atom", "about": "These values are gathered from the members' own records, and the series may have further members that aren't given here. A pair of members is compared in the methods that have both. The methods disagree on it if two put it in opposite orders, each by more than any stated margin, and it's otherwise too close to tell if one is within that margin. Signs are counted likewise. A percentage is null where the mean size is within the margin. Agreement between methods doesn't show that they're right.", "quantities": [{"quantity": "the barrier from the lowest earlier minimum on the surface to the saddle, in eV", "methods_and_checks": ["Plane-wave PAW DFT on slabs in the DFT code, with no zero-point terms. A learned potential proposed the structures, r²SCAN+rVV10 converged them, and any other method is a single point on those. For five abstractions of H from silanes and germane by H or Br atoms in the gas, whose measured activation energies are 0.03 to 0.22 eV, r²SCAN+rVV10 and HSE06-D3(BJ) gave no barrier, and CCSD(T) on r²SCAN+rVV10's paths was 67% too low, so all missed our mark. The highest step of one atom's removal didn't predict the measured activation energies of eight whole etches of Si and SiO₂, and missed our mark. Three of those, all by halogens or their atoms, had a stage for which no path to a stable product was found, and the other five were off by 0.8 eV on average (about 80%). RPBE has no dispersion term, so can put a state that dispersion binds, as it does a large adsorbed molecule, far too high. The methods' agreement is therefore also counted without it. A value “on a cluster” is a hybrid's on the slab, corrected to the named method on a cluster that is cut from it, and so isn't independent of that hybrid's."], "members": [{"member": "0, (*Si)₂(*SiCl)SiCl, bond to *SiCl (a dimer bond)", "note": "Only a part of the step has a saddle. One of its states has partly filled levels, and so no true spin state."}, {"member": "1, (*Si)₂SiCl₂, bond to *Si (a back bond)", "note": "Its own record lists a doubt. It counts from an adsorbed form off the path, and 0.07 eV of it in r²SCAN+rVV10 is only the rise from there to the path's start. Its layer is crowded, and the value includes that strain or its relief.", "r²SCAN+rVV10": 0.16, "HSE06-D3(BJ)": 0.22, "rev-vdW-DF2": 0.11, "RPBE": 0.63, "ωB97M-V on a cluster": 0.15}, {"member": "2, (*Si)SiCl₃, bond to *Si (a back bond)", "note": "Its own record lists a doubt. Earlier steps left its group in a pit, and the value includes the relief of any strain there. Its layer is crowded, and the value includes that strain or its relief.", "r²SCAN+rVV10": 0.59, "CCSD(T) on a cluster": 0.82, "HSE06-D3(BJ)": 0.78, "rev-vdW-DF2": 0.48, "RPBE": 0.62, "ωB97M-V on a cluster": 0.81}], "agreement": {"margin": 0.03, "all methods but RPBE and ωB97M-V on a cluster and CCSD(T) on a cluster": {"on_each_member's_sign": {"agree": 2, "disagree": 0}, "on_each_pair's_order": {"agree": 1, "disagree": 0}}, "all methods": {"on_each_member's_sign": {"agree": 2, "disagree": 0}, "on_each_pair's_order": {"agree": 0, "disagree": 0, "too_close_to_tell": 1}}, "HSE06-D3(BJ) against r²SCAN+rVV10": {"on_each_member's_sign": {"agree": 2, "disagree": 0}, "on_each_pair's_order": {"agree": 1, "disagree": 0}, "mean_difference": 0.125, "mean_absolute_difference_as_percent_of_the_mean_size": 33.3, "mean_absolute_difference_in_changes_between_members_as_percent_of_their_mean_size": 30.2}, "rev-vdW-DF2 against r²SCAN+rVV10": {"on_each_member's_sign": {"agree": 2, "disagree": 0}, "on_each_pair's_order": {"agree": 1, "disagree": 0}, "mean_difference": -0.08, "mean_absolute_difference_as_percent_of_the_mean_size": 21.3, "mean_absolute_difference_in_changes_between_members_as_percent_of_their_mean_size": 14.0}, "RPBE against r²SCAN+rVV10": {"on_each_member's_sign": {"agree": 2, "disagree": 0}, "on_each_pair's_order": {"agree": 0, "disagree": 0, "too_close_to_tell": 1}, "mean_difference": 0.25, "mean_absolute_difference_as_percent_of_the_mean_size": 66.7, "mean_absolute_difference_in_changes_between_members_as_percent_of_their_mean_size": 102.3}, "ωB97M-V on a cluster against r²SCAN+rVV10": {"on_each_member's_sign": {"agree": 2, "disagree": 0}, "on_each_pair's_order": {"agree": 1, "disagree": 0}, "mean_difference": 0.105, "mean_absolute_difference_as_percent_of_the_mean_size": 30.7, "mean_absolute_difference_in_changes_between_members_as_percent_of_their_mean_size": 53.5}}}, {"quantity": "the largest rise on the whole way from the reactants to the products, any desorption included, in eV", "methods_and_checks": ["Plane-wave PAW DFT on slabs in the DFT code, with no zero-point terms. A learned potential proposed the structures, r²SCAN+rVV10 converged them, and any other method is a single point on those. For five abstractions of H from silanes and germane by H or Br atoms in the gas, whose measured activation energies are 0.03 to 0.22 eV, r²SCAN+rVV10 and HSE06-D3(BJ) gave no barrier, and CCSD(T) on r²SCAN+rVV10's paths was 67% too low, so all missed our mark. The highest step of one atom's removal didn't predict the measured activation energies of eight whole etches of Si and SiO₂, and missed our mark. Three of those, all by halogens or their atoms, had a stage for which no path to a stable product was found, and the other five were off by 0.8 eV on average (about 80%). RPBE has no dispersion term, so can put a state that dispersion binds, as it does a large adsorbed molecule, far too high. The methods' agreement is therefore also counted without it. A value “on a cluster” is a hybrid's on the slab, corrected to the named method on a cluster that is cut from it, and so isn't independent of that hybrid's."], "members": [{"member": "0, (*Si)₂(*SiCl)SiCl, bond to *SiCl (a dimer bond)", "note": "Only a part of the step has a saddle. One of its states has partly filled levels, and so no true spin state."}, {"member": "1, (*Si)₂SiCl₂, bond to *Si (a back bond)", "note": "Its own record lists a doubt. It counts from an adsorbed form off the path, and 0.07 eV of it in r²SCAN+rVV10 is only the rise from there to the path's start. Its layer is crowded, and the value includes that strain or its relief.", "r²SCAN+rVV10": 0.16, "HSE06-D3(BJ)": 0.22, "rev-vdW-DF2": 0.11, "RPBE": 0.63, "ωB97M-V on a cluster": 0.15}, {"member": "2, (*Si)SiCl₃, bond to *Si (a back bond)", "note": "Its own record lists a doubt. Earlier steps left its group in a pit, and the value includes the relief of any strain there. Its layer is crowded, and the value includes that strain or its relief.", "r²SCAN+rVV10": 0.59, "CCSD(T) on a cluster": 0.82, "HSE06-D3(BJ)": 0.78, "rev-vdW-DF2": 0.48, "RPBE": 0.62, "ωB97M-V on a cluster": 0.81}], "agreement": {"margin": 0.03, "all methods but RPBE and ωB97M-V on a cluster and CCSD(T) on a cluster": {"on_each_member's_sign": {"agree": 2, "disagree": 0}, "on_each_pair's_order": {"agree": 1, "disagree": 0}}, "all methods": {"on_each_member's_sign": {"agree": 2, "disagree": 0}, "on_each_pair's_order": {"agree": 0, "disagree": 0, "too_close_to_tell": 1}}, "HSE06-D3(BJ) against r²SCAN+rVV10": {"on_each_member's_sign": {"agree": 2, "disagree": 0}, "on_each_pair's_order": {"agree": 1, "disagree": 0}, "mean_difference": 0.125, "mean_absolute_difference_as_percent_of_the_mean_size": 33.3, "mean_absolute_difference_in_changes_between_members_as_percent_of_their_mean_size": 30.2}, "rev-vdW-DF2 against r²SCAN+rVV10": {"on_each_member's_sign": {"agree": 2, "disagree": 0}, "on_each_pair's_order": {"agree": 1, "disagree": 0}, "mean_difference": -0.08, "mean_absolute_difference_as_percent_of_the_mean_size": 21.3, "mean_absolute_difference_in_changes_between_members_as_percent_of_their_mean_size": 14.0}, "RPBE against r²SCAN+rVV10": {"on_each_member's_sign": {"agree": 2, "disagree": 0}, "on_each_pair's_order": {"agree": 0, "disagree": 0, "too_close_to_tell": 1}, "mean_difference": 0.25, "mean_absolute_difference_as_percent_of_the_mean_size": 66.7, "mean_absolute_difference_in_changes_between_members_as_percent_of_their_mean_size": 102.3}, "ωB97M-V on a cluster against r²SCAN+rVV10": {"on_each_member's_sign": {"agree": 2, "disagree": 0}, "on_each_pair's_order": {"agree": 1, "disagree": 0}, "mean_difference": 0.105, "mean_absolute_difference_as_percent_of_the_mean_size": 30.7, "mean_absolute_difference_in_changes_between_members_as_percent_of_their_mean_size": 53.5}}}, {"quantity": "the saddle's energy from the gas, in eV", "methods_and_checks": ["Plane-wave PAW DFT on slabs in the DFT code, with no zero-point terms. A learned potential proposed the structures, r²SCAN+rVV10 converged them, and any other method is a single point on those. For five abstractions of H from silanes and germane by H or Br atoms in the gas, whose measured activation energies are 0.03 to 0.22 eV, r²SCAN+rVV10 and HSE06-D3(BJ) gave no barrier, and CCSD(T) on r²SCAN+rVV10's paths was 67% too low, so all missed our mark. The highest step of one atom's removal didn't predict the measured activation energies of eight whole etches of Si and SiO₂, and missed our mark. Three of those, all by halogens or their atoms, had a stage for which no path to a stable product was found, and the other five were off by 0.8 eV on average (about 80%). RPBE has no dispersion term, so can put a state that dispersion binds, as it does a large adsorbed molecule, far too high. The methods' agreement is therefore also counted without it. A value “on a cluster” is a hybrid's on the slab, corrected to the named method on a cluster that is cut from it, and so isn't independent of that hybrid's."], "members": [{"member": "0, (*Si)₂(*SiCl)SiCl, bond to *SiCl (a dimer bond)", "note": "Only a part of the step has a saddle. One of its states has partly filled levels, and so no true spin state."}, {"member": "1, (*Si)₂SiCl₂, bond to *Si (a back bond)", "note": "Its own record lists a doubt. Its layer is crowded, and the value includes that strain or its relief.", "r²SCAN+rVV10": -0.2, "HSE06-D3(BJ)": -0.07, "rev-vdW-DF2": -0.34, "RPBE": 0.45, "ωB97M-V on a cluster": 0.04}, {"member": "2, (*Si)SiCl₃, bond to *Si (a back bond)", "note": "Its own record lists a doubt. Earlier steps left its group in a pit, and the value includes the relief of any strain there. Its layer is crowded, and the value includes that strain or its relief.", "r²SCAN+rVV10": 0.27, "CCSD(T) on a cluster": 0.64, "HSE06-D3(BJ)": 0.49, "rev-vdW-DF2": 0.1, "RPBE": 0.59, "ωB97M-V on a cluster": 0.59}], "agreement": {"margin": 0.03, "all methods but RPBE and ωB97M-V on a cluster and CCSD(T) on a cluster": {"on_each_member's_sign": {"agree": 2, "disagree": 0}, "on_each_pair's_order": {"agree": 1, "disagree": 0}}, "all methods": {"on_each_member's_sign": {"agree": 1, "disagree": 1}, "on_each_pair's_order": {"agree": 1, "disagree": 0}}, "HSE06-D3(BJ) against r²SCAN+rVV10": {"on_each_member's_sign": {"agree": 2, "disagree": 0}, "on_each_pair's_order": {"agree": 1, "disagree": 0}, "mean_difference": 0.175, "mean_absolute_difference_as_percent_of_the_mean_size": 74.5, "mean_absolute_difference_in_changes_between_members_as_percent_of_their_mean_size": 19.1}, "rev-vdW-DF2 against r²SCAN+rVV10": {"on_each_member's_sign": {"agree": 2, "disagree": 0}, "on_each_pair's_order": {"agree": 1, "disagree": 0}, "mean_difference": -0.155, "mean_absolute_difference_as_percent_of_the_mean_size": 66.0, "mean_absolute_difference_in_changes_between_members_as_percent_of_their_mean_size": 6.4}, "RPBE against r²SCAN+rVV10": {"on_each_member's_sign": {"agree": 1, "disagree": 1}, "on_each_pair's_order": {"agree": 1, "disagree": 0}, "mean_difference": 0.485, "mean_absolute_difference_as_percent_of_the_mean_size": 206.4, "mean_absolute_difference_in_changes_between_members_as_percent_of_their_mean_size": 70.2}, "ωB97M-V on a cluster against r²SCAN+rVV10": {"on_each_member's_sign": {"agree": 1, "disagree": 1}, "on_each_pair's_order": {"agree": 1, "disagree": 0}, "mean_difference": 0.28, "mean_absolute_difference_as_percent_of_the_mean_size": 119.1, "mean_absolute_difference_in_changes_between_members_as_percent_of_their_mean_size": 17.0}}}, {"quantity": "the adsorption energy, in eV", "methods_and_checks": ["Plane-wave PAW DFT on slabs in the DFT code, with no zero-point terms. A learned potential proposed the structures, r²SCAN+rVV10 converged them, and any other method is a single point on those. For five abstractions of H from silanes and germane by H or Br atoms in the gas, whose measured activation energies are 0.03 to 0.22 eV, r²SCAN+rVV10 and HSE06-D3(BJ) gave no barrier, and CCSD(T) on r²SCAN+rVV10's paths was 67% too low, so all missed our mark. The highest step of one atom's removal didn't predict the measured activation energies of eight whole etches of Si and SiO₂, and missed our mark. Three of those, all by halogens or their atoms, had a stage for which no path to a stable product was found, and the other five were off by 0.8 eV on average (about 80%). RPBE has no dispersion term, so can put a state that dispersion binds, as it does a large adsorbed molecule, far too high. The methods' agreement is therefore also counted without it. A value “on a cluster” is a hybrid's on the slab, corrected to the named method on a cluster that is cut from it, and so isn't independent of that hybrid's."], "members": [{"member": "0, (*Si)₂(*SiCl)SiCl, bond to *SiCl (a dimer bond)", "note": "Its own record lists a doubt. One of its states has partly filled levels, and so no true spin state.", "r²SCAN+rVV10": -0.25, "HSE06-D3(BJ)": -0.22, "rev-vdW-DF2": -0.3, "RPBE": -0.01, "ωB97M-V on a cluster": -0.19}, {"member": "1, (*Si)₂SiCl₂, bond to *Si (a back bond)", "note": "Its own record lists a doubt. Its layer is crowded, and the value includes that strain or its relief.", "r²SCAN+rVV10": -0.36, "HSE06-D3(BJ)": -0.29, "rev-vdW-DF2": -0.45, "RPBE": -0.19, "ωB97M-V on a cluster": -0.11}, {"member": "2, (*Si)SiCl₃, bond to *Si (a back bond)", "note": "Its own record lists a doubt. Earlier steps left its group in a pit, and the value includes the relief of any strain there. Its layer is crowded, and the value includes that strain or its relief.", "r²SCAN+rVV10": -0.33, "CCSD(T) on a cluster": -0.18, "HSE06-D3(BJ)": -0.29, "rev-vdW-DF2": -0.38, "RPBE": -0.03, "ωB97M-V on a cluster": -0.22}], "agreement": {"margin": 0.03, "all methods but RPBE and ωB97M-V on a cluster and CCSD(T) on a cluster": {"on_each_member's_sign": {"agree": 3, "disagree": 0}, "on_each_pair's_order": {"agree": 2, "disagree": 0, "too_close_to_tell": 1}}, "all methods": {"on_each_member's_sign": {"agree": 1, "disagree": 0, "too_close_to_tell": 2}, "on_each_pair's_order": {"agree": 0, "disagree": 2, "too_close_to_tell": 1}}, "HSE06-D3(BJ) against r²SCAN+rVV10": {"on_each_member's_sign": {"agree": 3, "disagree": 0}, "on_each_pair's_order": {"agree": 2, "disagree": 0, "too_close_to_tell": 1}, "mean_difference": 0.0467, "mean_absolute_difference_as_percent_of_the_mean_size": 14.9, "mean_absolute_difference_in_changes_between_members_as_percent_of_their_mean_size": 36.4}, "rev-vdW-DF2 against r²SCAN+rVV10": {"on_each_member's_sign": {"agree": 3, "disagree": 0}, "on_each_pair's_order": {"agree": 2, "disagree": 0, "too_close_to_tell": 1}, "mean_difference": -0.0633, "mean_absolute_difference_as_percent_of_the_mean_size": 20.2, "mean_absolute_difference_in_changes_between_members_as_percent_of_their_mean_size": 36.4}, "RPBE against r²SCAN+rVV10": {"on_each_member's_sign": {"agree": 1, "disagree": 0, "too_close_to_tell": 2}, "on_each_pair's_order": {"agree": 1, "disagree": 0, "too_close_to_tell": 2}, "mean_difference": 0.237, "mean_absolute_difference_as_percent_of_the_mean_size": 75.5, "mean_absolute_difference_in_changes_between_members_as_percent_of_their_mean_size": 118.2}, "ωB97M-V on a cluster against r²SCAN+rVV10": {"on_each_member's_sign": {"agree": 3, "disagree": 0}, "on_each_pair's_order": {"agree": 0, "disagree": 1, "too_close_to_tell": 2}, "mean_difference": 0.14, "mean_absolute_difference_as_percent_of_the_mean_size": 44.7, "mean_absolute_difference_in_changes_between_members_as_percent_of_their_mean_size": 172.7}}}, {"quantity": "the reaction energy, in eV", "methods_and_checks": ["Plane-wave PAW DFT on slabs in the DFT code, with no zero-point terms. A learned potential proposed the structures, r²SCAN+rVV10 converged them, and any other method is a single point on those. For five abstractions of H from silanes and germane by H or Br atoms in the gas, whose measured activation energies are 0.03 to 0.22 eV, r²SCAN+rVV10 and HSE06-D3(BJ) gave no barrier, and CCSD(T) on r²SCAN+rVV10's paths was 67% too low, so all missed our mark. The highest step of one atom's removal didn't predict the measured activation energies of eight whole etches of Si and SiO₂, and missed our mark. Three of those, all by halogens or their atoms, had a stage for which no path to a stable product was found, and the other five were off by 0.8 eV on average (about 80%). RPBE has no dispersion term, so can put a state that dispersion binds, as it does a large adsorbed molecule, far too high. The methods' agreement is therefore also counted without it. A value “on a cluster” is a hybrid's on the slab, corrected to the named method on a cluster that is cut from it, and so isn't independent of that hybrid's."], "members": [{"member": "0, (*Si)₂(*SiCl)SiCl, bond to *SiCl (a dimer bond)", "note": "Its own record lists a doubt. One of its states has partly filled levels, and so no true spin state. Its path ends as Si49–Br81–Si52, with the radical bridging the two atoms whose bond has parted.", "r²SCAN+rVV10": -0.98, "HSE06-D3(BJ)": -0.95, "rev-vdW-DF2": -0.98, "RPBE": 0.05}, {"member": "1, (*Si)₂SiCl₂, bond to *Si (a back bond)", "note": "Its own record lists a doubt. Its layer is crowded, and the value includes that strain or its relief.", "r²SCAN+rVV10": -1.93, "HSE06-D3(BJ)": -1.91, "rev-vdW-DF2": -1.76, "RPBE": -1.09, "ωB97M-V on a cluster": -1.79}, {"member": "2, (*Si)SiCl₃, bond to *Si (a back bond)", "note": "Its own record lists a doubt. Earlier steps left its group in a pit, and the value includes the relief of any strain there. Its layer is crowded, and the value includes that strain or its relief.", "r²SCAN+rVV10": -3.85, "HSE06-D3(BJ)": -3.57, "rev-vdW-DF2": -3.64, "RPBE": -5.3}], "agreement": {"margin": 0.03, "all methods but RPBE and ωB97M-V on a cluster": {"on_each_member's_sign": {"agree": 3, "disagree": 0}, "on_each_pair's_order": {"agree": 3, "disagree": 0}}, "all methods": {"on_each_member's_sign": {"agree": 2, "disagree": 1}, "on_each_pair's_order": {"agree": 3, "disagree": 0}}, "HSE06-D3(BJ) against r²SCAN+rVV10": {"on_each_member's_sign": {"agree": 3, "disagree": 0}, "on_each_pair's_order": {"agree": 3, "disagree": 0}, "mean_difference": 0.11, "mean_absolute_difference_as_percent_of_the_mean_size": 4.9, "mean_absolute_difference_in_changes_between_members_as_percent_of_their_mean_size": 9.1}, "rev-vdW-DF2 against r²SCAN+rVV10": {"on_each_member's_sign": {"agree": 3, "disagree": 0}, "on_each_pair's_order": {"agree": 3, "disagree": 0}, "mean_difference": 0.127, "mean_absolute_difference_as_percent_of_the_mean_size": 5.6, "mean_absolute_difference_in_changes_between_members_as_percent_of_their_mean_size": 7.3}, "RPBE against r²SCAN+rVV10": {"on_each_member's_sign": {"agree": 2, "disagree": 1}, "on_each_pair's_order": {"agree": 3, "disagree": 0}, "mean_difference": 0.14, "mean_absolute_difference_as_percent_of_the_mean_size": 49.1, "mean_absolute_difference_in_changes_between_members_as_percent_of_their_mean_size": 86.4}}}]}